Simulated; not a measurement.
{"formula": "NiZn7", "space_group": "Fm-3m", "property": "relaxed structure and formation energy", "method": {"name": "r²SCAN", "program": "dft", "known_error": "On alloys and other crystals with few anions or none in our tests, it missed measured formation enthalpies by 0.05 eV per atom and volumes by 1.5% on average. Its competing phases and elements may have used any of our builds. Put on one zero, their energies agreed within 0.13 meV per atom in nine of ten, but about one magnetic run in fifty ended in another state."}, "notes": ["A learned potential took the relaxation's first steps, and DFT finished it. No distortion of lower symmetry was looked for, except any that an order of spins or orbitals brings, so the crystal may be unstable against one.", "The hull is built from a list of measured and predicted phases of these elements, in the same method. Most of those were relaxed by a learned potential and then loosely by DFT, which in a few left the potential's cell as it was.", "In our tests the cohesive energies of 22 transition metals missed by 0.4 eV per atom on average, and a compound carries its elements' errors in proportion.", "The states at the Fermi level are averaged over about 0.1 eV.", "A label such as Zn1 counts that element's sites, in the structure's order.", "The formation energy is relative to ferromagnetic fcc Ni and hcp Zn.", "Our list of phases has no other structure of this formula, so none was compared."], "structure": {"cell": {"a": 7.508}, "sites": [["Ni", "4a", 0, 0, 0], ["Zn", "4b", 0.5, 0.5, 0.5], ["Zn", "24d", 0, 0.25, 0.25]], "relaxed_in": "r²SCAN", "before_relaxation": {"source": "a calculated one from the Alexandria database", "space_group": "Fm-3m", "cell": {"a": 7.644}, "sites": [["Ni", "4a", 0, 0, 0], ["Zn", "4b", 0.5, 0.5, 0.5], ["Zn", "24d", 0, 0.25, 0.25]]}}, "values": {"formation_energy_eV_per_atom": -0.062, "energy_above_hull_meV_per_atom": 75, "cohesive_energy_eV_per_atom": 1.93, "band_gap_eV": 0.0, "states_at_fermi_level_per_eV_per_atom": 0.21, "unenhanced_sommerfeld_coefficient_mJ_per_K2_per_mol_of_atoms": 0.49, "density_g_per_cm3": 8.1, "volume_Å3_per_atom": 13.23, "magnetic_order": "none", "dimensions_of_bonding": 3, "is_polar": false, "nearest_neighbours_Å": {"Ni–Zn": 2.65, "Zn–Zn": 2.65}, "neighbours": {"Ni": "12 Zn at 2.65 Å [cuboctahedron]", "Zn1": "12 Zn at 2.65 Å [cuboctahedron]", "Zn2": "2 Ni at 2.65 Å and 10 Zn at 2.65 Å [cuboctahedron]"}, "lowest_mixture_of_other_formulas": [{"formula": "Ni3Zn22", "space_group": "C2/m", "share_of_atoms": 0.852, "formation_energy_eV_per_atom": -0.132, "structure_is_from": "the Materials Project"}, {"formula": "Ni2Zn11", "space_group": "I-43m", "share_of_atoms": 0.148, "formation_energy_eV_per_atom": -0.168, "structure_is_from": "the Materials Project"}], "energy_above_that_mixture_meV_per_atom": 75}, "notes_on_the_results": {"notes": ["No lower state came from starting with parallel or opposed spins."]}, "run_times": {"relaxation_and_ground_state": ["The learned potential PET-OMat, first guess at the structure, which DFT may not use (8 atoms): 9 s on 4 vCPUs (AMD EPYC).", "r²SCAN single point, 9 runs: from 5 s (8 atoms, 432 k-points, light settings) to 27 s (16 atoms, 216 k-points, spin-polarised, light settings) on 4 vCPUs (Intel Xeon), summing to 83 s.", "r²SCAN single point (16 atoms, 256 k-points, spin-polarised, light settings): 9 s on 16 vCPUs (Intel Xeon).", "r²SCAN relaxation (8 atoms, 7×7×7 k-mesh, 5 steps): 14 s on 4 vCPUs (Intel Xeon).", "r²SCAN single point with band energies (8 atoms, 432 k-points, bands at 83 k-points): 17 s on 4 vCPUs (Intel Xeon).", "Together these used 11 vCPU-minutes."]}}